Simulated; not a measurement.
{"formula": "Rb2Ca(CO3)2", "space_group": "R-3m", "property": "Bader charges", "method": {"name": "r²SCAN, with Bader's analysis of the density", "program": "our DFT code", "known_error": "In our tests on over 100 crystals, our DFT code's and VASP's mean charges of an element differed by 0.01 e in the median, and by about 0.3 e at most, in perchlorates, where our DFT code's match a calculation with all the electrons."}, "notes": ["A Bader charge is not an oxidation state: in a salt it's usually smaller, and in an alloy it also counts how the atoms share the space.", "Our own script averages the atoms' charges, and gives any maximum of the density on a bond between two like atoms of a non-metal or metalloid to those atoms.", "The remaining notes are on the crystal's structure and ground state.", "The gap in r²SCAN is typically 20 to 30% too narrow, by our tests."], "values": {"mean_charges_e": {"Rb": 0.87, "Ca": 1.66, "C": 2.35, "O": -1.35}, "mean_basin_volumes_Å3": {"Rb": 23.6, "Ca": 11.9, "C": 3.4, "O": 15.9}}, "structure": {"cell": {"a": 5.497, "c": 18.477}, "sites": [["Rb", "6c", 0, 0, 0.2105], ["Ca", "3a", 0, 0, 0], ["C", "6c", 0, 0, 0.4073], ["O", "18h", 0.1355, 0.8645, 0.5923]], "relaxed_in": "r²SCAN", "starting_structure": "a calculated one, made by putting other elements into a structure from the Materials Project or the Crystallography Open Database and relaxing it with the learned potential PET-OMat"}, "ground_state": {"method": "r²SCAN", "program": "our DFT code", "energy_above_hull_meV_per_atom": 0, "magnetic_order": "none"}, "run_times": {"this_property": ["Our DFT code, r²SCAN single point with Bader charges (11 atoms, 245 k-points): 13 s on 4 vCPUs (Intel Xeon)."]}}